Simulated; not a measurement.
{"formula": "Ba5In6", "space_group": "P-6m2", "property": "orbital make-up of the electronic states", "method": {"name": "r²SCAN, with Löwdin's projections of the states", "program": "our DFT code", "known_error": "In our tests on 61 crystals, our DFT code and VASP agreed within 0.05 eV on a centre and 1 point on a share nine times in ten, but another choice of orbitals often changes a share by 10 to 60% of itself, and typically moves a centre by 0.1 eV, or by 0.3 for an early metal's d and 0.7 for a metal's p."}, "notes": ["Our DFT code projects the states on free atoms' orbitals, made orthogonal by Löwdin's method, and our own script averages over energy, so counts and shares are approximate.", "A shell's centre is the mean energy of the middle 80% of its filled states, over all its element's atoms, and its marks are the means around their 10% and 90% points. Its count includes its share of the bonds, so a formally empty shell has one too.", "Energies are from the Fermi level, and states are counted down to −17 eV. A shell may have gaps between its marks, so its centre is a mean and needn't be a level. Weight in a distant band can pull a mark far out, and the centre too.", "Densities of states are of both spins, and are converged to about 5%, except beside narrow peaks and in dips. Those at the Fermi level are averaged over about 0.1 eV, so beside a steep edge they take in its tail.", "The rest of the states lies in shells that aren't named, such as most elements' outer s, or in no orbital, as between the atoms. Most metals' empty p shells aren't projected on, so their neighbours' counts and shares take in part of that weight.", "The empty d shell of Ba is projected on for the shares, and not for the counts.", "The d shell of Ba is wide enough to take in part of the neighbours' states, so its weight at the Fermi level can be too high.", "These states are calculated without spin–orbit coupling, which would split Ba 5p and In 5p."], "caution": "The crystal's structure or ground state is in some doubt; see the notes after the results.", "values": {"filled_shells": {"Ba 5p": {"electrons_per_atom": 6.0, "centre_eV": -14.32, "lower_mark_eV": -14.8, "upper_mark_eV": -14.0}, "In 5s": {"electrons_per_atom": 1.4, "centre_eV": -5.07, "lower_mark_eV": -7.9, "upper_mark_eV": -2.7}, "In 5p": {"electrons_per_atom": 2.6, "centre_eV": -1.79, "lower_mark_eV": -6.9, "upper_mark_eV": -0.3}}, "states_at_the_fermi_level_per_eV_per_atom": 0.57, "mean_states_per_eV_per_atom_in_ranges_from_the_fermi_level": {"−1.5 to 0 eV": 0.73, "−0.3 to 0 eV": 0.66, "0 to 0.3 eV": 0.56, "0 to 1.5 eV": 0.62}, "shares_at_the_fermi_level_percent": {"In 5p": 49, "Ba 5d": 41, "In 5s": 3, "the rest": 7}, "states_at_the_fermi_level_per_eV_per_atom_of_its_element": {"Ba 5d": 0.52, "In 5s": 0.031, "In 5p": 0.52}}, "structure": {"cell": {"a": 6.36, "c": 11.651}, "sites": [["Ba", "1a", 0, 0, 0], ["Ba", "2h", "1/3", "2/3", 0.3291], ["Ba", "2i", "2/3", "1/3", 0.2031], ["In", "1c", "1/3", "2/3", 0], ["In", "2g", 0, 0, 0.3016], ["In", "3k", 0.8251, 0.1749, 0.5]], "relaxed_in": "r²SCAN", "starting_structure": "a calculated one from the Open Quantum Materials Database"}, "ground_state": {"method": "r²SCAN", "program": "our DFT code", "energy_above_hull_meV_per_atom": 43, "magnetic_order": "ferromagnetic", "kind_of_order_is_decided_in_this_method": false}, "notes_on_the_results": {"notes": ["Within 1.5 eV of the Fermi level the density of states, per eV and atom and averaged over about 0.1 eV, is highest (1.08) at −1.10 eV. It stays above half of that from −1.38 to +0.18 eV. Within 1.5 eV of the Fermi level it is lowest (0.36) at +0.35 eV.", "The remaining notes are on the crystal's structure and ground state.", "The magnetic order is undecided, since the lowest states are too close to rank with confidence. DFT often gives a metal weak moments that the real one lacks, so this one's may not be real."]}, "run_times": {"this_property": ["Our DFT code, r²SCAN single point with density of states, 6 runs (11 atoms, 864-point k-mesh for the density of states, spin-polarised): from 2.3 min (147 k-points) to 3.9 min (500 k-points) on 16 vCPUs (AMD EPYC), summing to 17 min.", "Of these, the runs added for the analysis of the shells (methods run: r²SCAN) used 2.3 vCPU-hours.", "Of these, the runs added for the analysis of the Fermi level (methods run: r²SCAN) used 2.3 vCPU-hours.", "A calculation may also rest on runs that weren't added for it."]}}